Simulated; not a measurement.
{"formula": "CsCuAlF6", "space_group": "Pnma", "property": "electronic permittivity and Born charges", "method": {"name": "HSE06 perturbation theory, with the ions held, on the structure from r²SCAN, in its magnetic order", "program": "dft", "known_error": "In our tests of HSE06 on 15 magnetic insulators, beside four in which it gave no value or didn't finish, the electronic permittivity was typically 6% from the measured one, and no crystal's mean error was much over 10%, except in two compounds of Eu, whose values were 20 and 51% too high."}, "notes": ["The indices and the reflectance, at normal incidence, hold well below the gap and above the vibrations, and the polarisability is by Clausius and Mossotti's relation. A single permittivity is a mean over directions, and the single index and the reflectance follow from the mean electronic permittivity. The principal indices are listed lowest first, and the birefringence is their spread.", "Tensors have x along a and y in the plane of a and b, and a Born tensor is that of the atom at its site's listed position, with a row for each direction of the field. An element's sites are numbered in the structure's order.", "The remaining notes are on the crystal's structure and ground state.", "r²SCAN can choose the wrong magnetic order, or give one to a crystal that really has none."], "caution": "Some of these results are doubtful; see the notes after them.", "values": {"electronic_permittivity": 2.18, "refractive_index": 1.48, "principal_refractive_indices": [1.465, 1.469, 1.496], "birefringence": 0.031, "reflectance_below_the_gap": 0.037, "electronic_polarisability_Å3_per_formula_unit": 8.56, "electronic_permittivity_tensor": [[2.24, 0, 0], [0, 2.16, 0], [0, 0, 2.15]], "born_charges_e": [{"site": "Cs", "mean": 1.34, "tensor": [[1.36, 0, 0.04], [0, 1.37, 0], [0.04, 0, 1.29]]}, {"site": "Cu", "mean": 2.21, "tensor": [[2.45, 0, 0.15], [0, 2.13, 0], [-0.02, 0, 2.05]]}, {"site": "Al", "mean": 2.99, "tensor": [[2.96, -0.05, -0.03], [0.01, 2.99, -0.13], [0.04, -0.02, 3.03]]}, {"site": "F1", "mean": -1.09, "tensor": [[-0.81, 0, -0.02], [0, -1.6, 0], [-0.03, 0, -0.87]]}, {"site": "F2", "mean": -1.06, "tensor": [[-1.69, 0, -0.06], [0, -0.66, 0], [-0.04, 0, -0.84]]}, {"site": "F3", "mean": -1.1, "tensor": [[-1.0, -0.04, 0.23], [-0.06, -1.1, 0.22], [0.24, 0.18, -1.21]]}, {"site": "F4", "mean": -1.09, "tensor": [[-1.13, -0.09, -0.23], [-0.09, -1.02, -0.2], [-0.26, -0.19, -1.12]]}]}, "structure": {"cell": {"a": 6.987, "b": 7.144, "c": 10.174}, "sites": [["Cs", "4c", 0.0111, 0.25, 0.3711], ["Cu", "4c", 0.2212, 0.25, 0.7434], ["Al", "4a", 0, 0, 0], ["F", "4c", 0.0357, 0.25, 0.0379], ["F", "4c", 0.467, 0.25, 0.8214], ["F", "8d", 0.1504, 0.0204, 0.8578], ["F", "8d", 0.2065, 0.5529, 0.0976]], "relaxed_in": "r²SCAN", "starting_structure": "a calculated one from the Materials Project"}, "ground_state": {"method": "r²SCAN", "program": "dft", "energy_above_hull_meV_per_atom": 0, "magnetic_order": "antiferromagnetic"}, "notes_on_the_results": {"notes": ["Where the gap without exact exchange is narrow or closed, as it is here, HSE06's electronic permittivity can be far off.", "The structure's stability wasn't tested in HSE06. In r²SCAN a vibration at Γ is imaginary, at 45i cm⁻¹.", "The remaining notes are on the crystal's structure and ground state.", "Without a U, the gap in r²SCAN of a compound with moments on an open d shell can be several times too narrow."]}, "run_times": {"this_property": ["HSE06 single point (36 atoms, 24 k-points, spin-polarised): 9.2 min on 16 vCPUs (Intel Xeon).", "HSE06 DFPT permittivity and Born charges with their ground state (36 atoms, 24 k-points, further k-points of its own for the field's response, spin-polarised): 19 min on 32 vCPUs (Intel Xeon).", "Together these used 13 vCPU-hours."]}}